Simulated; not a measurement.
{"formula": "SrCPH6I3", "space_group": "Pm", "property": "relaxed structure and formation energy", "method": {"name": "r²SCAN", "program": "dft", "known_error": "On compounds other than oxides and halides in our tests, it missed measured formation enthalpies by 0.06 eV per atom and volumes by 1.6% on average. Its competing phases and elements may have used any of our builds. Put on one zero, their energies agreed within 0.13 meV per atom in nine of ten, but about one magnetic run in fifty ended in another state."}, "notes": ["A learned potential took the relaxation's first steps, and DFT finished it. No distortion of lower symmetry was looked for, except any that an order of spins or orbitals brings, so the crystal may be unstable against one.", "The values with spin–orbit coupling rest on a further run, with no atom moved. All the others leave it out.", "The hull is built from a list of measured and predicted phases of these elements, in the same method. Most of those were relaxed by a learned potential and then loosely by DFT, which in a few left the potential's cell as it was.", "The formation energy leaves out zero-point energy, which matters with so much hydrogen.", "A label such as H1 counts that element's sites, in the structure's order.", "Our list of phases has no other structure of this formula, so none was compared.", "The gap in r²SCAN is typically 20 to 30% too narrow, by our tests.", "With spin–orbit coupling a gap in r²SCAN is usually too narrow, so it needn't be nearer the real one than the gap without."], "values": {"formation_energy_eV_per_atom": -0.64, "energy_above_hull_meV_per_atom": 1, "cohesive_energy_eV_per_atom": 3.19, "band_gap_eV": 4.14, "gap_is_direct": false, "least_direct_gap_eV": 4.35, "density_g_per_cm3": 3.09, "volume_Å3_per_atom": 23.13, "magnetic_order": "none", "formation_energy_with_spin_orbit_eV_per_atom": -0.633, "band_gap_with_spin_orbit_eV": 4.01, "least_direct_gap_with_spin_orbit_eV": 4.08, "dimensions_of_bonding": 3, "is_polar": true, "nearest_neighbours_Å": {"C–H": 1.09, "P–H": 1.4, "H–I": 2.88, "Sr–I": 3.24}, "neighbours": {"Sr": "6 I at 3.24 to 3.28 Å [SrI₆ octahedron, angles 84 to 98°]", "C": "3 H at 1.09 Å and 1 P at 1.78 Å", "P": "3 H at 1.40 Å and 1 C at 1.78 Å", "H1 and H3": "1 C at 1.09 Å", "H2 and H4": "1 P at 1.40 Å", "I1": "2 H at 2.88 Å (96° apart) and 2 Sr at 3.24 and 3.27 Å (Sr–I–Sr 177°)", "I2 and I3": "2 Sr at 3.25 to 3.28 Å (174 to 175° apart)"}, "lowest_mixture_of_other_formulas": [{"formula": "PH4I", "space_group": "P4/nmm", "share_of_atoms": 0.375, "formation_energy_eV_per_atom": -0.138, "structure_is_from": "the Materials Project"}, {"formula": "C4H12PI", "space_group": "P6_3mc", "share_of_atoms": 0.375, "formation_energy_eV_per_atom": -0.269, "structure_is_by_analogy": true}, {"formula": "SrI2", "space_group": "Pnma", "share_of_atoms": 0.25, "formation_energy_eV_per_atom": -1.956, "structure_is_from": "the Materials Project"}], "energy_above_that_mixture_meV_per_atom": 1}, "structure": {"cell": {"a": 6.52, "b": 6.556, "c": 6.51, "beta": 93.92}, "sites": [["Sr", "1a", 0, 0, 0], ["C", "1b", 0.408, 0.5, 0.5825], ["P", "1b", 0.5967, 0.5, 0.3965], ["H", "1b", 0.4861, 0.5, 0.736], ["H", "1b", 0.5039, 0.5, 0.1968], ["H", "2c", 0.3128, 0.3638, 0.5621], ["H", "2c", 0.7231, 0.327, 0.419], ["I", "1a", 0.011, 0, 0.5025], ["I", "1a", 0.5001, 0, 0.0266], ["I", "1b", 0.9802, 0.5, 0.0019]], "relaxed_in": "r²SCAN", "before_relaxation": {"source": "a calculated one from the Alexandria database", "space_group": "Pm", "cell": {"a": 6.546, "b": 6.588, "c": 6.604, "beta": 93.93}, "sites": [["Sr", "1a", 0, 0, 0], ["C", "1b", 0.416, 0.5, 0.5774], ["P", "1b", 0.6066, 0.5, 0.3945], ["H", "1b", 0.4935, 0.5, 0.7302], ["H", "1b", 0.5141, 0.5, 0.1962], ["H", "2c", 0.3205, 0.3634, 0.5564], ["H", "2c", 0.7332, 0.326, 0.4183], ["I", "1a", 0.0064, 0, 0.5028], ["I", "1a", 0.4998, 0, 0.0287], ["I", "1b", 0.9804, 0.5, 0.0052]]}}, "notes_on_the_results": {"notes": ["Through its 6 I, Sr shares corners with 6 Sr (Sr–I–Sr 174 to 177°). That count leaves out C and P.", "The formation energy is relative to fcc Sr (ferromagnetic in r²SCAN, unlike the real metal; the moments lower that metal by about 8 meV per Sr atom), graphite, black P (measured enthalpies usually start from red P or else from white P, which lies higher), H₂ molecules and solid I₂.", "No moments survive from a start with parallel spins.", "The band gap is indirect, from the zone-boundary point k = (0.5, 0, −0.5) to Γ. The least direct gap lies at Γ. Here k is in the reciprocal axes of the conventional cell."]}, "run_times": {"relaxation_and_ground_state": ["The learned potential PET-MAD, first guess at the structure, which DFT may not use (12 atoms): 19 s on 4 vCPUs (Intel Xeon).", "r²SCAN single point, 2 runs (12 atoms): 4 s (3×3×3 k-mesh) and 16 s (36 k-points, spin-polarised) on 4 vCPUs.", "r²SCAN relaxation (12 atoms, 36 k-points, 7 steps): 30 s on 4 vCPUs (Intel Xeon).", "r²SCAN relaxation (12 atoms, 150 k-points, 2 steps): 10 s on 16 vCPUs (Intel Xeon).", "r²SCAN single point with band energies (12 atoms, 36 k-points, bands at 97 k-points): 17 s on 16 vCPUs (Intel Xeon).", "r²SCAN single point with band energies (12 atoms, 36 k-points, bands at 20 k-points): 16 s on 4 vCPUs (Intel Xeon).", "r²SCAN+SOC single point with band energies, 2 runs (12 atoms, 3×3×3 k-mesh): 11 s (bands at 12 k-points) and 12 s (with a search for the band edges over many further k-points) on 16 vCPUs (Intel Xeon).", "Together these used 19 vCPU-minutes."]}}